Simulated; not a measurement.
{"formula": "RbKNiH6", "space_group": "P3m1", "property": "effective masses", "method": {"name": "r²SCAN+rVV10 without spin–orbit coupling or phonons, as the bare bands' conductivity masses, averaged over each edge's carriers at 300 K", "program": "The DFT code and BoltzTraP2 26.3.1", "known_error": "We have no test on the edges of a gap that may lie between d levels, whose masses depend strongly on the functional."}, "notes": ["A carrier's mass is the harmonic mean over directions.", "The distance to the next band is the least at one k-point, among the states within 0.1 eV of the edge.", "The remaining notes are on the crystal's structure and ground state.", "The gap in r²SCAN+rVV10 is typically 20 to 30% too narrow, by our tests."], "caution": "The crystal's structure or ground state is in some doubt; see the notes after the results.", "values": {"electron_mass_mₑ": 1.1, "electron_masses_by_direction_mₑ": {"in the ab plane": 0.79, "along c": 5.1}, "electron_density_of_states_mass_mₑ": 3.2, "effective_density_of_conduction_states_at_300_K_per_cm3": 1.5e+20, "conduction_bottom_at": "M", "distance_to_the_next_conduction_band_eV": 1.01, "hole_mass_mₑ": 1.9, "hole_masses_by_direction_mₑ": {"in the ab plane": 3.1, "along c": 1.1}, "hole_density_of_states_mass_mₑ": 3.3, "effective_density_of_valence_states_at_300_K_per_cm3": 1.5e+20, "valence_top_at": "K", "distance_to_the_next_valence_band_eV": 0.25}, "structure": {"cell": {"a": 5.408, "c": 4.835}, "sites": [["Rb", "1a", 0, 0, 0], ["K", "1b", "1/3", "2/3", 0.4311], ["Ni", "1c", "2/3", "1/3", 0.6712], ["H", "3d", 0.5366, 0.4634, 0.8513], ["H", "3d", 0.7983, 0.2017, 0.4938]], "relaxed_in": "r²SCAN+rVV10", "starting_structure": "a calculated one from the Alexandria database"}, "ground_state": {"method": "r²SCAN+rVV10", "program": "dft", "energy_above_hull_meV_per_atom": 46, "magnetic_order": "none"}, "notes_on_the_results": {"notes": ["The remaining notes are on the crystal's structure and ground state.", "The crystal's strongest bonds, judged by their lengths, formed layers before its relaxation, and now form a three-dimensional network."]}, "run_times": {"this_property": ["r²SCAN+rVV10 single point with band energies (9 atoms, 5×5×5 k-mesh, bands at 62 k-points): 15 s on 4 vCPUs (Intel Xeon).", "r²SCAN+rVV10 single point with band energies, 4 runs (9 atoms, 5×5×5 k-mesh): from 5 s (bands at 273 k-points) to 14 s (bands at 320 k-points) on 16 vCPUs (Intel Xeon), summing to 36 s.", "BoltzTraP2, band interpolation and Boltzmann transport (9 atoms, 7 bands, 556 irreducible k-points): 10 s on 4 vCPUs (AMD EPYC).", "Together these used 11 vCPU-minutes."]}}